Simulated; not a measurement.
{"film": "amorphous In–Ga oxide (In:Ga = 2:1)", "defect": "one added H", "method": "Plane-wave PAW DFT in VASP 6.6.1, with the potentials In_d, Ga_d_GW, Zn, O and H, at 450 eV, in a periodic amorphous cell of about 72 metal atoms, made self-consistent at the one k-point (¼, ¼, ¼). Each run begins with a rough one in PBEsol, which in a charged cell gives a BRMIX warning, as it starts from neutral atoms. Every run is a single point at a structure that r²SCAN relaxed in our DFT code, in a cell that a learned potential had quenched. A defect's structure is a minimum from a search about one site. It needn't be the lowest there, nor its charge the stable one. The cell has one defect for about 100 O, and a uniform background cancels any charge. Its O are matched to the perfect film's by the least movement, which also names any vacant site, and a distance from the defect is from the nearest of that site and its H. r²SCAN and LAK are meta-GGAs, and HSE06 is a screened hybrid. A shift is a core electron's binding energy, as XPS sees it, less its element's mean in the perfect cell. An initial-state shift has no hole, and is that of the depth of r²SCAN's 1s level, for the metals too. A shift with the hole comes from the cost in total energy of taking an electron from one atom's O 1s, In 3d, Ga 2p or Zn 2p shell and out of the cell, while the valence electrons relax, without spin, and the atoms and the other core electrons are held. That cost less the 1s level's depth is set against its mean over eight O, or two atoms of that metal, drawn at random from the perfect cell, and the difference is added to the initial-state shift. A defect's cell is aligned with the perfect one on the levels of the half of the atoms that lie furthest from the defect. The atoms described are any hydroxyl's O, the nearest metal to any H on metal and, where electrons are trapped, the nearby metal or pair of metals whose spheres gain most s electrons in r²SCAN. Beside an H, those must also match the metals that hold the electrons in our DFT code. If that leaves no O or no metal, the most changed one is added, which is that within 4 Å whose 1s level the defect moves most, up or down. In, Ga and Zn count as bonded to O within 2.65, 2.35 and 2.5 Å, and to H within 2.45, 2.2 and 2.25, and H to O within 1.3.", "film's_making": "The film is modelled by 8 cubic, periodic and stoichiometric cells of 180 atoms, with no surface and no hydrogen of their own. A learned potential cooled each from a melt, at 10 K/ps from 1,900 to 700 K, at no pressure. r²SCAN relaxed the cells to zero pressure, though a cube keeps a shear stress of about 1 GPa, and aged them: it put a vacancy (neutral, and +2) or a proton at each O, or a hydride beside each metal atom, relaxed, undid that and relaxed again, and kept any form that was over 0.04 eV lower with no O–O or metal–metal bond. A wider search can still find lower ones. A sputtered or ALD film isn't made so, and its structure may differ.", "known_errors": "An initial-state shift can have the wrong sign beside a defect: in our first 450 or so defects, r²SCAN's hole added 0.4 to 1.0 eV at a hydroxyl, and took 0.3 to 1.0 eV from a metal with trapped electrons, 0.2 ± 0.1 from a hydride's metal and 0.1 ± 0.2 from an O beside a vacancy. Beside a charged defect that was alone, with no free carriers, the shifts would be roughly 0.2 eV higher for each positive charge and lower for each negative one, which can be 100% of them, and that isn't added. The few drawn atoms leave the zero of the shifts with a hole unsure by about 0.04 eV, or 8% of a shift of 0.5 eV. In five defects' cells, a cutoff of 600 eV or four k-points moved r²SCAN's shifts by at most 0.01 eV, or 2% of their mean size. Between gases, such shifts were within about 5% of those of PySCF with all electrons, though each metal had only two or three gases. No larger cell was tried, and no second code has repeated a film.", "lab_check": "Against hydroxyls' measured O 1s shifts in eight crystalline hydroxides and oxyhydroxides, r²SCAN's were 14% (0.16 eV) off on average, mostly too small, which passes our bar of 25%. LAK's and HSE06's were 12% off. In amorphous InGaZnO₄, ZnGa₂O₄ and ZnAl₂O₄, seven separations of O 1s from a metal's line, less the same in that metal's own oxide, were 92% (0.23 eV) off in r²SCAN, which misses that bar, though the sources themselves scatter by 0.1 to 0.3 eV. The shifts of metal–metal bonds in GaSe and InSe had the right sign and were 33% too small, but are too few for a test. No shift at a vacancy or a hydride was checked.", "series": "XPS shifts: added H atoms in amorphous In–Ga oxide (In:Ga = 2:1)", "cell": {"name": "cell 1, site 159", "atoms_with_no_defect": "In48 Ga24 O108", "side_Å": 13.25, "film's_density_g/cm³": 6.44}, "charge": "−1", "hydrogen_is": "H on metal", "atoms_within_4_Å_of_the_defect_or_described_below,_by_their_numbers_in_this_cell,_xyz_in_Å": "H 180: 0.00 0.00 0.00; Ga 70: 1.30 0.80 0.19; O 154: -1.48 1.94 -0.34; O 159: -1.32 0.10 2.16; O 153: 2.36 0.17 -1.15; Ga 53: -2.20 0.51 -1.36; O 176: -2.46 -1.01 -0.40; O 133: 1.95 0.24 1.86; O 80: 0.33 -2.23 -1.58; Ga 50: -1.74 1.75 1.46; O 116: -0.89 0.42 -2.72; In 40: 0.99 -0.63 -2.68; O 147: 1.29 2.65 0.39; In 23: -2.27 -1.71 1.62; O 139: -0.47 -2.89 1.50; In 17: 0.28 -0.14 3.36; In 20: -0.11 3.28 -1.28; O 132: 2.45 -2.88 0.41; In 4: 2.96 -1.60 1.98; O 126: 1.46 2.72 -2.46", "about_this_form": ["This form came from a search for H on metal, which usually isn't the lowest at this charge: in r²SCAN a hydroxyl beside a metal–metal bond is often lower.", "The film doesn't go back once this defect is undone, so its changes include a lasting rearrangement."], "atoms": [{"line": "O 1s of atom 80", "is": "the most changed O within 4 Å", "neighbours_(and_how_many_O_each_metal_has)": "Ga at 1.88 Å (5 O), In at 2.05 Å (6 O), In at 2.18 Å (6 O)", "from_the_defect_Å": 2.75, "in_the_perfect_film": "Ga at 1.84 Å (4 O), In at 2.10 Å (6 O), In at 2.15 Å (5 O)", "moved_from_there_Å": 0.3, "initial-state_shift_in_r²SCAN_eV": -0.85, "of_which_the_change_from_the_perfect_film_eV": -0.66, "shift_with_the_hole_eV": {"r²SCAN": -0.86, "LAK": -0.9, "HSE06": -0.9}}, {"line": "Ga 2p of atom 70", "is": "the nearest metal to an H on metal", "neighbours": "O at 1.83, 1.87 and 1.88 Å; H at 1.54 Å; nearest metal In at 3.22 Å", "from_the_defect_Å": 1.54, "in_the_perfect_film": "O at 1.81, 1.86, 1.87 and 1.88 Å; nearest metal Ga at 3.08 Å", "moved_from_there_Å": 0.36, "initial-state_shift_in_r²SCAN_eV": -0.55, "of_which_the_change_from_the_perfect_film_eV": -0.55, "shift_with_the_hole_eV": {"r²SCAN": -0.63, "LAK": -0.68, "HSE06": -0.69}}], "other_atoms_within_4_Å": {"columns": "the atom (and its neighbours), its distance from the defect in Å, its initial-state shift in r²SCAN, and the change in that from the perfect film, in eV", "rows": ["O 154 (InGa2) 2.46 -0.14 -0.27", "O 159 (In2Ga) 2.53 -0.16 -0.03", "O 153 (In2Ga) 2.63 -0.54 -0.35", "Ga 53 (4 O) 2.63 -0.31 -0.19", "O 176 (In2Ga) 2.69 -0.56 -0.21", "O 133 (In3Ga) 2.71 0.32 0.04", "Ga 50 (4 O) 2.86 -0.37 -0.09", "O 116 (InGa2) 2.89 0.13 -0.17", "In 40 (6 O) 2.92 -0.07 -0.21", "O 147 (InGa2, was In2Ga2) 2.98 -0.17 -0.20", "In 23 (6 O) 3.28 -0.81 -0.19", "O 139 (In3) 3.29 -0.76 -0.17", "In 17 (5 O) 3.37 0.07 0.20", "In 20 (5 O, was 4 O) 3.53 -0.27 -0.35", "O 132 (InGa2) 3.81 0.03 -0.52", "In 4 (5 O) 3.90 0.59 -0.05", "O 126 (In3) 3.95 -0.76 -0.20"]}, "initial-state_shifts_in_r²SCAN_of_the_cell's_108_O": {"mean_change_from_the_perfect_film_of_the_11_within_4_Å_eV": -0.25, "greatest_eV": {"here": 0.98, "at_the_same_sites_in_the_perfect_film": 1.0}, "number_over_+0.8_eV": {"here": 1, "at_the_same_sites_in_the_perfect_film": 2}}, "rough_addition_to_the_shifts_beside_the_defect_if_it_were_alone,_with_no_background_or_free_carriers,_as_a_point_charge_in_the_film's_calculated_static_permittivity_eV": -0.17, "mean_seconds_for_one_hole_on_16_vCPUs,_with_the_last_two_starting_from_r²SCAN's_orbitals": {"the start in PBEsol": 192, "r²SCAN": 293, "LAK": 566, "HSE06": 2130}, "run_times": ["r²SCAN ground state, with core levels and field gradients, in VASP, 2 runs (180 to 181 atoms): 842 to 1,201 s each on 16 vCPUs (AMD EPYC).", "single points with a core hole in r²SCAN, then LAK, then HSE06, in VASP, 2 runs (181 atoms): 2,766 to 3,597 s each on 16 vCPUs (AMD EPYC, Intel Xeon).", "LAK ground state, with core levels and field gradients, in VASP (181 atoms): 1,033 s on 16 vCPUs (AMD EPYC).", "HSE06 ground state, with core levels and field gradients, in VASP (181 atoms): 3,404 s on 16 vCPUs (AMD EPYC)."]}